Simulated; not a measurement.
{"formula": "CaLa2Al2", "space_group": "Cmmm", "property": "a calculation that gave no result", "of": {"calculation": "magnetocrystalline anisotropy", "settings": {"functional": "r2SCAN", "self-consistent": false}}, "method": {"name": "magnetocrystalline anisotropy, for the crystal as relaxed in r²SCAN", "program": "dft"}, "notes": ["The remaining notes are on the crystal's structure and ground state.", "r²SCAN can give a metal moments that are too large, or that the real one lacks, and can choose the wrong order."], "structure": {"cell": {"a": 4.35, "b": 16.235, "c": 4.615}, "sites": [["Ca", "2a", 0, 0, 0], ["La", "4j", 0, 0.3529, 0.5], ["Al", "4i", 0, 0.2037, 0]], "relaxed_in": "r²SCAN", "starting_structure": "a calculated one from the Alexandria database"}, "ground_state": {"method": "r²SCAN", "program": "dft", "energy_above_hull_meV_per_atom": 66, "magnetic_order": "ferromagnetic", "kind_of_order_is_decided_in_this_method": false}, "notes_on_the_results": {"notes": ["The anisotropy is not settled, since the spins' response to spin–orbit coupling could not be solved."]}, "run_times": {"this_calculation": ["r²SCAN single point with force-theorem magnetic anisotropy, stopped by an error (5 atoms, 288 k-points, spin-polarised): 30 s on 16 vCPUs (Intel Xeon)."]}}